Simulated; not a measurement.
{"formula": "Ba8AuN2", "space_group": "C2/c", "property": "Bader charges", "method": {"name": "r²SCAN+rVV10, with Bader's analysis of the density", "program": "our DFT code", "known_error": "In our tests on over 100 crystals, our DFT code's and VASP's mean charges of an element differed by 0.01 e in the median, and by about 0.3 e at most, in perchlorates, where our DFT code's match a calculation with all the electrons."}, "notes": ["Sites are numbered by element in the order of the structure's list, and are given only where an element's atoms differ by 0.05 e or more.", "A Bader charge is not an oxidation state: in a salt it's usually smaller, and in an alloy it also counts how the atoms share the space.", "Our own script averages the atoms' charges, and gives any maximum of the density on a bond between two like atoms of a non-metal or metalloid to those atoms.", "Electrons between the atoms, as in an electride, count as an atom's unless the density has a maximum there.", "The values leave out spin–orbit coupling."], "caution": "The crystal's structure or ground state is in some doubt; see the notes after the results.", "structure": {"cell": {"a": 20.105, "b": 10.978, "c": 12.99, "beta": 129.63}, "sites": [["Ba", "8f", 0.0636, 0.1756, 0.1235], ["Ba", "8f", 0.1262, 0.2343, 0.7711], ["Ba", "8f", 0.1076, 0.4475, 0.4953], ["Ba", "8f", 0.1776, 0.098, 0.5379], ["Au", "4e", 0, 0.9793, 0.25], ["N", "8f", 0.0877, 0.2444, 0.5484]], "relaxed_in": "r²SCAN+rVV10", "starting_structure": "a calculated one from the Alexandria database"}, "values": {"mean_charges_e": {"Ba": 0.68, "Au": -1.68, "N": -1.86}, "charges_of_unlike_sites_e": {"Ba1": 0.8, "Ba2": 0.74, "Ba3": 0.49, "Ba4": 0.67}, "mean_basin_volumes_Å3": {"Ba": 56.1, "Au": 54.7, "N": 24.4}}, "ground_state": {"method": "r²SCAN+rVV10", "program": "our DFT code", "energy_above_hull_meV_per_atom": 59, "magnetic_order": "none", "kind_of_order_is_decided_in_this_method": false}, "notes_on_the_results": {"notes": ["The remaining notes are on the crystal's structure and ground state.", "The crystal's relaxation moved far from the starting structure.", "A rougher run with a net moment of 2 μB held in the primitive cell lay 10.5 meV per atom lower, so a state with moments probably lies lower."]}, "run_times": {"this_property": ["Our DFT code, r²SCAN+rVV10 single point with Bader charges (22 atoms, 96 k-points): 2.6 min on 16 vCPUs (Intel Xeon)."]}}